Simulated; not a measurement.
{"formula": "CuCo5S8", "space_group": "F-43m", "property": "magnetic moments under pressure", "method": {"name": "r²SCAN, from cells of slightly less and more volume with the shape and atoms relaxed, at 0 K", "program": "dft", "known_error": "In our tests of r²SCAN on three strongly magnetic metals, the net moment's fall with pressure was within 12% of the measured one in two of them, but three times too small in YFe₂, and in 29 crystals whose d ln m/d ln V was 1 or more, another meta-GGA found no magnetic order in half, and typically differed by a factor of two in the rest."}, "notes": ["The remaining notes are on the crystal's structure and ground state.", "Without a U, r²SCAN can turn an insulating sulfide or selenide with moments into a metal, as r²SCAN did GaV₄S₈ in our tests, though most such metals had no gap in HSE06 either.", "r²SCAN can give a metal moments that are too large, or that the real one lacks, and can choose the wrong order."], "caution": "The crystal's structure or ground state is in some doubt; see the notes after the results.", "structure": {"cell": {"a": 9.431}, "sites": [["Cu", "4a", 0, 0, 0], ["Co", "4c", 0.25, 0.25, 0.25], ["Co", "16e", 0.6259, 0.6259, 0.6259], ["S", "16e", 0.3861, 0.3861, 0.3861], ["S", "16e", 0.8625, 0.8625, 0.8625]], "relaxed_in": "r²SCAN", "starting_structure": "a calculated one from the Materials Project"}, "values": {"log_moment_slope_with_log_volume": 1.62, "hydrostatic_bulk_modulus_GPa": 116}, "ground_state": {"method": "r²SCAN", "program": "dft", "energy_above_hull_meV_per_atom": 0, "magnetic_order": "ferromagnetic"}, "notes_on_the_results": {"notes": ["With 2% less and more volume (steps of 0.02 in ln V), and the shape and atoms relaxed, in the same magnetic order, the pressure changes by +2.42 and −2.22 GPa, which is a bulk modulus of 116 GPa.", "The integral of the spin density's size, which is 0.19 μB per atom, changes by −3.30% when squeezed and by +3.18% when stretched, so d ln m/d ln V is 1.62. The net moment doesn't change.", "The remaining notes are on the crystal's structure and ground state.", "The Co ions lie on a symmetry axis and, by a rough count from the net moment, may have their d level partly filled. Uniform strains that split it led to no clearly lower state, but no run started from a Jahn–Teller distortion that alternates from ion to ion. So r²SCAN could have missed a gap that needs such a distortion, or an order of the orbitals or charges."]}, "run_times": {"this_property": ["r²SCAN relaxation in a fixed cell, 3 runs (14 atoms, 432 k-points, spin-polarised): from 15 s (2 steps) to 18 s (3 steps) on 16 vCPUs (AMD EPYC), summing to 51 s."]}}